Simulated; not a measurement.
{"formula": "Pd4Pt2Cu3", "space_group": "C2/m", "property": "relaxed structure and formation energy", "method": {"name": "r²SCAN", "program": "dft", "known_error": "On alloys and other crystals with few anions or none in our tests, it missed measured formation enthalpies by 0.05 eV per atom and volumes by 1.5% on average. Its competing phases and elements may have used any of our builds. Put on one zero, their energies agreed within 0.13 meV per atom in nine of ten, but about one magnetic run in fifty ended in another state."}, "notes": ["A learned potential took the relaxation's first steps, and DFT finished it. No distortion of lower symmetry was looked for, except any that an order of spins or orbitals brings, so the crystal may be unstable against one.", "The values with spin–orbit coupling rest on a further run, with no atom moved. All the others leave it out.", "The hull is built from a list of measured and predicted phases of these elements, in the same method. Most of those were relaxed by a learned potential and then loosely by DFT, which in a few left the potential's cell as it was.", "In our tests the cohesive energies of 22 transition metals missed by 0.4 eV per atom on average, and a compound carries its elements' errors in proportion.", "The states at the Fermi level are averaged over about 0.1 eV.", "A label such as Pd1 counts that element's sites, in the structure's order.", "The formation energy is relative to fcc Pd (ferromagnetic in r²SCAN, unlike the real metal; the moments lower that metal by about 10 meV per Pd atom), fcc Pt and fcc Cu.", "Our list of phases has no other structure of this formula, so none was compared."], "values": {"formation_energy_eV_per_atom": -0.075, "energy_above_hull_meV_per_atom": 41, "cohesive_energy_eV_per_atom": 4.46, "band_gap_eV": 0.0, "states_at_fermi_level_per_eV_per_atom": 1.16, "unenhanced_sommerfeld_coefficient_mJ_per_K2_per_mol_of_atoms": 2.73, "density_g_per_cm3": 13.32, "volume_Å3_per_atom": 13.94, "magnetic_order": "none", "formation_energy_with_spin_orbit_eV_per_atom": -0.075, "band_gap_with_spin_orbit_eV": 0.0, "states_at_fermi_level_with_spin_orbit_per_eV_per_atom": 1.02, "dimensions_of_bonding": 3, "is_polar": false, "nearest_neighbours_Å": {"Pd–Cu": 2.6, "Pt–Cu": 2.63}, "neighbours": {"Pd1": "5 Cu (2 at 2.60, 2 at 2.62 and 1 at 3.03 Å), 5 Pd (2 at 2.73, 2 at 2.77 and 1 at 3.00 Å) and 3 Pt (2 at 2.78 and 1 at 2.90 Å)", "Pd2": "5 Cu (2 at 2.61, 2 at 2.62 and 1 at 2.63 Å), 6 Pd (2 at 2.73 and 4 at 2.77 Å) and 1 Pt at 2.76 Å [cuboctahedron]", "Pt": "4 Cu (2 at 2.63 and 2 at 2.64 Å), 4 Pt (2 at 2.73 and 2 at 2.76 Å) and 4 Pd (1 at 2.76, 2 at 2.78 and 1 at 2.90 Å) [anticuboctahedron]", "Cu1": "6 Pd (4 at 2.61 and 2 at 3.03 Å), 4 Pt at 2.64 Å and 2 Cu at 2.73 Å [cuboctahedron]", "Cu2": "7 Pd (2 at 2.60, 4 at 2.62 and 1 at 2.63 Å), 2 Pt at 2.63 Å and 2 Cu at 2.73 Å"}, "lowest_mixture_of_other_formulas": [{"formula": "Pd2PtCu", "space_group": "Cmmm", "share_of_atoms": 0.667, "formation_energy_eV_per_atom": -0.102, "structure_is_from": "Alexandria"}, {"formula": "PdCu", "space_group": "Pm-3m", "share_of_atoms": 0.222, "formation_energy_eV_per_atom": -0.124, "structure_is_from": "the Materials Project"}, {"formula": "PtCu", "space_group": "R-3m", "share_of_atoms": 0.111, "formation_energy_eV_per_atom": -0.184, "structure_is_from": "the Materials Project"}], "energy_above_that_mixture_meV_per_atom": 41}, "structure": {"cell": {"a": 13.531, "b": 2.733, "c": 8.973, "beta": 130.86}, "sites": [["Pd", "4i", 0.0302, 0, 0.6934], ["Pd", "4i", 0.3439, 0, 0.6741], ["Pt", "4i", 0.3129, 0, 0.9494], ["Cu", "2a", 0, 0, 0], ["Cu", "4i", 0.3431, 0, 0.3806]], "relaxed_in": "r²SCAN", "before_relaxation": {"source": "a calculated one from the Alexandria database", "space_group": "C2/m", "cell": {"a": 13.625, "b": 2.754, "c": 9.12, "beta": 130.54}, "sites": [["Pd", "4i", 0.0319, 0, 0.7109], ["Pd", "4i", 0.3381, 0, 0.6718], ["Pt", "4i", 0.3054, 0, 0.9372], ["Cu", "2a", 0, 0, 0], ["Cu", "4i", 0.356, 0, 0.3933]]}}, "notes_on_the_results": {"notes": ["No lower state came from starting with parallel or opposed spins."]}, "run_times": {"relaxation_and_ground_state": ["The learned potential PET-MAD, first guess at the structure, which DFT may not use (9 atoms): 10 s on 4 vCPUs (AMD EPYC).", "r²SCAN single point, 5 runs (9 atoms): from 17 s (300 k-points, light settings) to 26 s (320 k-points, light settings) on 4 vCPUs (Intel Xeon), summing to 1.9 min.", "r²SCAN single point, 14 runs: from 8 s (9 atoms, 300 k-points, spin-polarised, light settings) to 32 s (18 atoms, 160 k-points, spin-polarised, light settings) on 16 vCPUs, summing to 3.5 min.", "r²SCAN relaxation, 2 runs (9 atoms): 27 s (324 k-points, 8 steps) and 79 s (768 k-points, 5 steps) on 16 vCPUs (Intel Xeon).", "r²SCAN single point with band energies (9 atoms, 375 k-points, bands at 501 k-points): 20 s on 16 vCPUs (Intel Xeon).", "r²SCAN single point with density of states (9 atoms, 180 k-points, 1,440-point k-mesh for the density of states): 23 s on 16 vCPUs (Intel Xeon).", "r²SCAN+SOC single point with density of states (9 atoms, 180 k-points, 1,440-point k-mesh for the density of states): 45 s on 16 vCPUs (AMD EPYC).", "Together these used 1.9 vCPU-hours."]}}